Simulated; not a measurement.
{"series": "exchange with a surface group, as the crystal changes (reaction: BH₃(g) + Cl* → BH₂* + HCl(g); face: (111); cover of the other sites: Cl)", "what_changes": "the crystal", "about": "These values are gathered from the members' own records, and the series may have further members that aren't given here. A pair of members is compared in the methods that have both. The methods disagree on it if two put it in opposite orders, each by more than any stated margin, and it's otherwise too close to tell if one is within that margin. Signs are counted likewise. A percentage is null where the mean size is within the margin. Agreement between methods doesn't show that they're right.", "quantities": [{"quantity": "the reaction energy, in eV", "methods_and_checks": [{"for": ["Ge, at a surface Ge atom"], "about": "Plane-wave PAW DFT on slabs in the DFT code, with no zero-point terms. A learned potential proposed the structures, r²SCAN+rVV10 converged them, and any other method is a single point on those. This sort of step hasn't been checked against measurements. Where 17 of our saddles' energies from the gas were set against experiments, mostly for small molecules on silicon and metals, r²SCAN+rVV10 was off by 0.38 eV on average (70% of their mean size), and too low in 16. On the same structures the error was 0.30 eV (55%) in rev-vdW-DF2, 0.28 eV (51%) in RPBE. RPBE has no dispersion term, so can put a state that dispersion binds, as it does a large adsorbed molecule, far too high. The methods' agreement is therefore also counted without it. A value “on a cluster” is a hybrid's on the slab, corrected to the named method on a cluster that is cut from it, and so isn't independent of that hybrid's."}, {"for": ["Si, at a surface Si atom"], "about": "Plane-wave PAW DFT on slabs in the DFT code, with no zero-point terms. A learned potential proposed the structures, r²SCAN+rVV10 converged them, and any other method is a single point on those. This sort of step hasn't been checked against measurements. Where 17 of our saddles' energies from the gas were set against experiments, mostly for small molecules on silicon and metals, r²SCAN+rVV10 was off by 0.38 eV on average (70% of their mean size), and too low in 16. On the same structures the error was 0.30 eV (55%) in rev-vdW-DF2, 0.28 eV (51%) in RPBE. RPBE has no dispersion term, so can put a state that dispersion binds, as it does a large adsorbed molecule, far too high. The methods' agreement is therefore also counted without it."}], "members": [{"member": "Ge, at a surface Ge atom", "r²SCAN+rVV10": 0.31, "CCSD(T) on a cluster": 0.39, "HSE06-D3(BJ)": 0.29, "rev-vdW-DF2": 0.17, "RPBE": 0.22, "ωB97M-V on a cluster": 0.43}, {"member": "Si, at a surface Si atom", "r²SCAN+rVV10": 0.68, "HSE06-D3(BJ)": 0.65, "rev-vdW-DF2": 0.62, "RPBE": 0.57}], "agreement": {"margin": 0.03, "all methods but CCSD(T) on a cluster and RPBE and ωB97M-V on a cluster": {"on_each_member's_sign": {"agree": 2, "disagree": 0}, "on_each_pair's_order": {"agree": 1, "disagree": 0}}, "all methods": {"on_each_member's_sign": {"agree": 2, "disagree": 0}, "on_each_pair's_order": {"agree": 1, "disagree": 0}}, "HSE06-D3(BJ) against r²SCAN+rVV10": {"on_each_member's_sign": {"agree": 2, "disagree": 0}, "on_each_pair's_order": {"agree": 1, "disagree": 0}, "mean_difference": -0.025, "mean_absolute_difference_as_percent_of_the_mean_size": 5.1, "mean_absolute_difference_in_changes_between_members_as_percent_of_their_mean_size": 2.7}, "rev-vdW-DF2 against r²SCAN+rVV10": {"on_each_member's_sign": {"agree": 2, "disagree": 0}, "on_each_pair's_order": {"agree": 1, "disagree": 0}, "mean_difference": -0.1, "mean_absolute_difference_as_percent_of_the_mean_size": 20.2, "mean_absolute_difference_in_changes_between_members_as_percent_of_their_mean_size": 21.6}, "RPBE against r²SCAN+rVV10": {"on_each_member's_sign": {"agree": 2, "disagree": 0}, "on_each_pair's_order": {"agree": 1, "disagree": 0}, "mean_difference": -0.1, "mean_absolute_difference_as_percent_of_the_mean_size": 20.2, "mean_absolute_difference_in_changes_between_members_as_percent_of_their_mean_size": 5.4}}}]}